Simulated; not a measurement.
{"formula": "Mg6MnO8", "space_group": "Fm-3m", "property": "band gap and magnetic moments under pressure", "method": {"name": "r²SCAN+U (U = 1.7 eV on Mn), from cells of slightly less and more volume with the shape and atoms relaxed, at 0 K", "program": "dft", "known_error": "In our tests of r²SCAN on nine mostly stiff crystals without moments, the gap's dE/d ln V was on average 1.0 eV from the measured one and its dE/dP 7 meV per GPa, though a soft crystal's error per GPa can be many times that, and those tests say nothing of a magnet's slopes."}, "notes": ["The remaining notes are on the crystal's structure and ground state.", "In our tests on oxides, the gap in r²SCAN with a U missed measured ones by 0.5 eV on average, and was about as often too wide as too narrow.", "r²SCAN+U can choose the wrong magnetic order, or give one to a crystal that really has none."], "structure": {"cell": {"a": 8.367}, "sites": [["Mg", "24d", 0, 0.25, 0.25], ["Mn", "4a", 0, 0, 0], ["O", "8c", 0.25, 0.25, 0.25], ["O", "24e", 0.2287, 0, 0]], "relaxed_in": "r²SCAN+U (U = 1.7 eV on Mn)", "starting_structure": "a calculated one from the Open Quantum Materials Database"}, "values": {"gap_slope_with_pressure_meV_per_GPa": 13.3, "gap_slope_with_log_volume_eV": -2.02, "least_direct_gap_slope_with_log_volume_eV": -2.41, "log_moment_slope_with_log_volume": 0.22, "hydrostatic_bulk_modulus_GPa": 152}, "ground_state": {"method": "r²SCAN+U", "program": "dft", "energy_above_hull_meV_per_atom": 0, "band_gap_eV": 3.38, "magnetic_order": "antiferromagnetic"}, "notes_on_the_results": {"notes": ["With 2% less and more volume (steps of 0.02 in ln V), and the shape and atoms relaxed, in the same magnetic order, the pressure changes by +3.16 and −2.91 GPa, which is a bulk modulus of 152 GPa.", "The r²SCAN+U gap changes by +40 meV when squeezed and by −40 meV when stretched, so dE/d ln V is −2.02 eV and dE/dP is 13.3 meV per GPa.", "The least direct gap changes by +48 meV when squeezed and by −48 meV when stretched, so its dE/d ln V is −2.41 eV and its dE/dP is 15.9 meV per GPa.", "The integral of the spin density's size, which is 0.23 μB per atom, changes by −0.44% when squeezed and by +0.45% when stretched, so d ln m/d ln V is 0.22."]}, "run_times": {"this_property": ["r²SCAN+U relaxation in a fixed cell, 5 runs (30 atoms, 196 k-points, spin-polarised): from 27 s (1 step) to 74 s (5 steps) on 16 vCPUs (AMD EPYC), summing to 4.0 min.", "r²SCAN+U single point with band energies, 3 runs (30 atoms, 196 k-points, spin-polarised): from 31 s (bands at 23 k-points) to 46 s (bands at 22 k-points) on 16 vCPUs, summing to 2.0 min.", "Together these used 95 vCPU-minutes."]}}